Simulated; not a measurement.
{"formula": "NiPt5", "space_group": "P-62m", "property": "plasma frequency and Fermi velocity", "method": {"name": "r²SCAN", "program": "The DFT code and BoltzTraP2 26.3.1", "known_error": "In our tests on 28 metals, its plasma frequencies missed the measured ones by 13% in the median and were mostly too high, most of all in the magnets Fe and FeSn, at 1.7 and 2.6 times the measured."}, "notes": ["BoltzTraP2 interpolated the bands from 2940 irreducible k-points. The sums over the Fermi surface are at 300 K, without spin–orbit coupling. The plasma frequency is Drude's, unscreened. All electrons are taken to have one mean free path λ, which isn't calculated. Correlations that make electrons heavier are left out.", "These are the figures of the magnetic order that is given, and can change much with that order.", "The remaining notes are on the crystal's structure and ground state.", "r²SCAN can give a metal moments that are too large, or that the real one lacks, and can choose the wrong order."], "caution": "The crystal's structure or ground state is in some doubt; see the notes after the results.", "structure": {"cell": {"a": 4.713, "c": 4.621}, "sites": [["Ni", "1a", 0, 0, 0], ["Pt", "2c", "1/3", "2/3", 0], ["Pt", "3g", 0.3328, 0, 0.5]], "relaxed_in": "r²SCAN", "starting_structure": "a calculated one from the Alexandria database"}, "values": {"plasma_frequency_eV": 5.45, "rms_fermi_velocity_1e5_m_per_s": 3.97, "resistivity_times_mean_free_path_1e-16_ohm_m2": 7.71, "lowest_plasma_frequency_eV": 4.61, "highest_plasma_frequency_eV": 5.82, "resistivity_times_mean_free_path_along_best_axis_1e-16_ohm_m2": 7.03, "resistivity_times_mean_free_path_along_worst_axis_1e-16_ohm_m2": 9.56, "spin_polarisation_of_current_percent": 7}, "ground_state": {"method": "r²SCAN", "program": "dft", "energy_above_hull_meV_per_atom": 90, "magnetic_order": "ferromagnetic"}, "notes_on_the_results": {"notes": ["The plasma frequency is 5.82 eV in the ab plane and 4.61 along c, with a root mean square of 5.45.", "The resistivity times λ is 7.03 × 10⁻¹⁶ Ω m² in the ab plane and 9.56 along c, with a harmonic mean of 7.71.", "The mean plasma frequency is 3.98 eV for the majority spin and 3.72 eV for the minority spin, which add in squares. In these sums the two spins have 0.28 and 0.79 states per eV and atom, with root-mean-square velocities of 5.67 and 3.15 × 10⁵ m/s. With one relaxation time, the current's spin polarisation is 7%, in favour of the majority spin.", "The remaining notes are on the crystal's structure and ground state.", "Another structure of this formula, one from Alexandria in space group Cmmm, lies 90 meV per atom below the crystal."]}, "run_times": {"this_property": ["r²SCAN single point with band energies, 14 runs (6 atoms, 1,584 k-points, spin-polarised): from 24 s (bands at 320 k-points) to 84 s (bands at 588 k-points) on 16 vCPUs, summing to 12 min.", "BoltzTraP2, band interpolation and Boltzmann transport, 5 runs (6 atoms): from 22 s (19 bands, 484 irreducible k-points) to 92 s (19 bands, 2,940 irreducible k-points) on 4 vCPUs (AMD EPYC), summing to 3.7 min.", "Together these used 3.5 vCPU-hours."]}}